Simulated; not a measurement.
{"formula": "Sc2AgAl", "space_group": "Fm-3m", "property": "optical response and colour of a metal", "method": {"name": "r²SCAN", "program": "dft", "known_error": "In our tests on 21 metals, its reflectance near 633 nm missed the measured one by 4 percentage points in the median, but by 19 to 28 in copper, TiN and AuAl₂, and in an earlier test by 38 in VN."}, "notes": ["The spectrum is that of independent particles, without local fields or spin–orbit coupling. The free electrons' damping isn't calculated, but taken as 0.1 eV. The transitions between bands are smeared by 0.1 eV, and their lifetimes, which would smooth peaks and dips, are left out.", "A reflectance is a flat surface's at normal incidence, and the colour is that of its mirror reflection in daylight. They and ε are means over polarisations. The film is free-standing and has that mean ε, and the sunlight is AM1.5G. The sphere is far smaller than the wavelength, and a value for a range is a mean over photon energy.", "r²SCAN puts the filled d bands of Ag too high, so any transitions from them begin too low, in a true metal by some tenths of an eV.", "The lowest plasmon is taken as the first energy at which ε₁ rises through zero with an ε₂ under 2, or under 5 if that zero is sharp. The strongest peak of energy loss can lie far higher. Over 8 eV ε₁ often grazes zero, so the plasmon can be many eV wide, and another zero could have counted. Its energy hasn't been tested against measurement."], "structure": {"cell": {"a": 6.835}, "sites": [["Sc", "8c", 0.25, 0.25, 0.25], ["Ag", "4a", 0, 0, 0], ["Al", "4b", 0.5, 0.5, 0.5]], "relaxed_in": "r²SCAN", "starting_structure": "a calculated one from the Alexandria database"}, "values": {"unscreened_plasma_energy_of_free_electrons_eV": 3.42, "lowest_plasmon_eV": 12.62, "interband_onset_eV": null, "reflectance_percent": {"450 nm": 44, "550 nm": 47, "633 nm": 49, "650 nm": 50}, "permittivity_at_633_nm": {"ε1": -0.12, "ε2": 15}, "interband_ε2": {"0.5 eV": 56, "0.75 eV": 15, "1 eV": 16, "1.25 eV": 18, "1.5 eV": 19, "2 eV": 15, "3 eV": 9.5, "5 eV": 6.2}, "plasmonic_quality_−ε1/ε2_at_633_nm": 0.01, "colour_CIELAB": {"L*": 74, "a*": 1, "b*": 4, "C*": 4}, "sunlight_absorbed_by_an_opaque_piece_percent": 49, "daylight_through_a_10_nm_film_percent": 32, "absorption_of_a_small_sphere_in_water_um2_per_um3": {"400 to 700 nm": 20, "700 to 1350 nm": 7.2}, "mean_interband_ε2_from_800_to_2500_nm": 20}, "ground_state": {"method": "r²SCAN", "program": "dft", "energy_above_hull_meV_per_atom": 7, "magnetic_order": "none"}, "notes_on_the_results": {"notes": ["The mean ε₁ first rises through zero at 1.02 eV, but with an ε₂ of 18 that is too damped to count as a plasmon. The lowest zero that is sharp, or has little loss, is the plasmon at 12.62 eV.", "Up to 8 eV, the mean ε₂ of the transitions between bands has local peaks of 19 at 1.4 eV, 9.0 at 4.4 eV and 13 at 5.6 eV. It is already over 1 at 0.3 eV, the lowest energy that is looked at, so no onset is given. A clear window, in which it stays under 1 just above the plasmon, is looked for only where the plasmon lies under 5 eV.", "Between 0.5 and 5 eV, a small sphere of it in water absorbs with its most prominent peak at 4.76 eV, where its cross-section for each volume is 57 μm² per μm³ and ε is 0.37 + 6.8i. The sphere's plasmon needs ε₁ near −3.5 and a small ε₂."]}, "run_times": {"this_property": ["r²SCAN single point with independent-particle optics (4 atoms, 9×9×9 k-mesh, 57 bands, k·p interpolation between the k-points): 19 s on 4 vCPUs (AMD EPYC)."]}}